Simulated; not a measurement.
{"formula": "K3Th2NpN6", "space_group": "C2/m", "property": "effective masses", "method": {"name": "r²SCAN without spin–orbit coupling or phonons, as the bare bands' conductivity masses, averaged over each edge's carriers at 300 K", "program": "The DFT code and BoltzTraP2 26.3.1"}, "notes": ["A carrier's mass is the harmonic mean over directions.", "The distance to the next band is the least at one k-point, among the states within 0.1 eV of the edge.", "A density-of-states mass gives the effective density of states at 300 K, and can lie under the conductivity mass where a band isn't parabolic.", "Values are capped at 50 mₑ. A heavier mass is only rough, and the interpolation's noise can make it far too light.", "In reality an actinide's 5f bands are much changed by spin–orbit coupling and by correlation, which are left out, so the figures for any edge that is made of them are only a rough guide.", "Coordinates of k are in the reciprocal axes of the conventional cell.", "The remaining notes are on the crystal's structure and ground state.", "With spin–orbit coupling a gap in r²SCAN is usually too narrow, so it needn't be nearer the real one than the gap without."], "caution": "Some of these results are doubtful; see the notes after them.", "structure": {"cell": {"a": 6.278, "b": 10.882, "c": 6.748, "beta": 107.99}, "sites": [["K", "2a", 0, 0, 0], ["K", "4g", 0, 0.3393, 0], ["Th", "4h", 0, 0.1668, 0.5], ["Np", "2d", 0, 0.5, 0.5], ["N", "4i", 0.255, 0, 0.6641], ["N", "8j", 0.2041, 0.3505, 0.6652]], "relaxed_in": "r²SCAN", "starting_structure": "a calculated one from the Alexandria database"}, "values": {"electron_mass_mₑ": "over 50", "electron_masses_by_direction_mₑ": {"at 5° from the normal to the ab plane": 38, "at 5° from a": "over 50", "along b": "over 50"}, "electron_density_of_states_mass_mₑ": 28, "effective_density_of_conduction_states_at_300_K_per_cm3": 3.7e+21, "conduction_bottom_at": "zone-boundary point k = (0, 1, 0.5)", "distance_to_the_next_conduction_band_eV": 0.41, "hole_mass_mₑ": 1.5, "hole_masses_by_direction_mₑ": {"along b": 0.98, "along a": 0.99, "normal to the ab plane": "over 50"}, "hole_density_of_states_mass_mₑ": 3.3, "effective_density_of_valence_states_at_300_K_per_cm3": 1.5e+20, "valence_top_at": "zone-boundary point k = (0, 0, 0.5)", "distance_to_the_next_valence_band_eV": 0.56}, "ground_state": {"method": "r²SCAN", "program": "dft", "energy_above_hull_meV_per_atom": null, "magnetic_order": "none"}, "notes_on_the_results": {"notes": ["The conduction band comes within 0.02 eV of its bottom at the zone-boundary point k = (0, 0, 0.5) too.", "Electrons, whose edge lies at the zone-boundary point k = (0, 1, 0.5): 38.3 mₑ at 5° from the normal to the ab plane, 110 at 5° from a and 320 along b, with a harmonic mean of 78. Their band comes within 0.02 eV of that edge at the zone-boundary point k = (0, 0, 0.5), where the gap counts as direct. Their density-of-states mass, with all bands and valleys, is 28.0 mₑ. At the edge's own wavevector, the next band lies 0.55 eV higher. Among the states within 0.1 eV of the edge, that vertical distance falls to about 0.41 eV.", "Holes, whose edge lies at the zone-boundary point k = (0, 0, 0.5): 0.98 mₑ along b, 0.99 along a and 160 normal to the ab plane, with a harmonic mean of 1.47. Their density-of-states mass, with all bands and valleys, is 3.34 mₑ. At the edge's own wavevector, the next band lies 0.72 eV lower. Among the states within 0.1 eV of the edge, that vertical distance falls to about 0.56 eV.", "The gap of these bands, 0.82 eV, is well under HSE06's with spin–orbit coupling, 1.85, so their edges may be other states than the real ones, or have other shapes.", "The remaining notes are on the crystal's structure and ground state.", "At its size, the gap in r²SCAN is typically 20 to 40% too narrow, by our tests, and can be under half the real one."], "on_the_method": {"known_error": "We have no test on bands as narrow as its electrons', whose masses depend strongly on the functional, and whose real carriers often hop as small polarons."}}, "run_times": {"this_property": ["r²SCAN single point with band energies, 5 runs (12 atoms, 108 k-points): from 7 s (bands at 77 k-points) to 33 s (bands at 301 k-points) on 16 vCPUs, summing to 1.9 min.", "BoltzTraP2, band interpolation and Boltzmann transport (12 atoms, 4 bands, 601 irreducible k-points): 8 s on 4 vCPUs (AMD EPYC).", "Together these used 30 vCPU-minutes."]}}